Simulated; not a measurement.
{"formula": "Pd4Ag3Bi2", "space_group": "P-3m1", "property": "optical response and colour of a metal", "method": {"name": "r²SCAN", "program": "dft", "known_error": "In our tests on 21 metals, its reflectance near 633 nm missed the measured one by 4 percentage points in the median, but by 19 to 28 in copper, TiN and AuAl₂, and in an earlier test by 38 in VN."}, "notes": ["The spectrum is that of independent particles, without local fields or spin–orbit coupling. The free electrons' damping isn't calculated, but taken as 0.1 eV. The transitions between bands are smeared by 0.1 eV, and their lifetimes, which would smooth peaks and dips, are left out.", "A reflectance is a flat surface's at normal incidence, and the colour is that of its mirror reflection in daylight. They and ε are means over polarisations. The film is free-standing and has that mean ε, and the sunlight is AM1.5G. The sphere is far smaller than the wavelength, and a value for a range is a mean over photon energy.", "r²SCAN puts the filled d bands of Ag too high, so any transitions from them begin too low, in a true metal by some tenths of an eV.", "The lowest plasmon is taken as the first energy at which ε₁ rises through zero with an ε₂ under 2, or under 5 if that zero is sharp."], "values": {"unscreened_plasma_energy_of_free_electrons_eV": 5.3, "least_unscreened_plasma_energy_over_polarisations_eV": 4.26, "polarisation_of_plasmon_and_onset": "across c", "lowest_plasmon_eV": null, "interband_onset_eV": null, "reflectance_percent": {"450 nm": 47, "550 nm": 52, "633 nm": 53, "650 nm": 54}, "permittivity_at_633_nm": {"ε1": -2.5, "ε2": 16}, "interband_ε2": {"0.5 eV": 78, "0.75 eV": 40, "1 eV": 24, "1.25 eV": 16, "1.5 eV": 14, "2 eV": 16, "3 eV": 12, "5 eV": 6.2}, "plasmonic_quality_−ε1/ε2_at_633_nm": 0.16, "colour_CIELAB": {"L*": 77, "a*": 0, "b*": 4, "C*": 4}, "sunlight_absorbed_by_an_opaque_piece_percent": 39, "daylight_through_a_10_nm_film_percent": 29, "width_of_hyperbolic_range_eV": 0.0, "absorption_of_a_small_sphere_in_water_um2_per_um3": {"400 to 700 nm": 19, "700 to 1350 nm": 6.6}, "mean_interband_ε2_from_800_to_2500_nm": 30}, "structure": {"cell": {"a": 4.639, "c": 8.754}, "sites": [["Pd", "2c", 0, 0, 0.3352], ["Pd", "2d", "1/3", "2/3", 0.1119], ["Ag", "1a", 0, 0, 0], ["Ag", "2d", "1/3", "2/3", 0.4454], ["Bi", "2d", "1/3", "2/3", 0.7842]], "relaxed_in": "r²SCAN", "starting_structure": "a calculated one from the Alexandria database"}, "ground_state": {"method": "r²SCAN", "program": "dft", "energy_above_hull_meV_per_atom": 47, "magnetic_order": "none"}, "notes_on_the_results": {"notes": ["The free electrons' plasma energy is 5.30 eV (5.7 across c and 4.3 along c). The plasmon is given for light polarised across c, where the crystal conducts best. That polarisation's ε₁ first rises through zero at 10.61 eV, but with an ε₂ of 2.2 that is too damped to count as a plasmon. With such a loss a zero counts only if its width is under a fifth of its energy, and this one's width is 9.78 eV. That polarisation has no plasmon up to 24 eV.", "For light polarised across c, the ε₂ of the transitions between bands is already over 1 at 0.3 eV, the lowest energy that is looked at, so no onset is given.", "At 633 nm, depending on the polarisation, it reflects 51% across c and 57% along c, a contrast of 6 points.", "The absorption of a small sphere of it in water has no strong, clear peak between 0.5 and 5 eV, but rises to 78 μm² per μm³ by 5 eV. The sphere's plasmon needs ε₁ near −3.5 and a small ε₂.", "From 1.51 eV to 1.79 eV, ε₁ is negative for one polarisation and positive for another. But to count as hyperbolic it has to be larger in size than ε₂ in both, and no such range is 0.05 eV wide. Within that stretch it comes nearest at 1.64 eV, where ε is −5.2 + 14i across c and 3.3 + 21i along c."]}, "run_times": {"this_property": ["r²SCAN single point with independent-particle optics (9 atoms, 450 k-points, 151 bands, k·p interpolation between the k-points): 76 s on 4 vCPUs (AMD EPYC)."]}}